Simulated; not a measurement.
{"formula": "SrMg3TiN4", "space_group": "Cm", "property": "electric field gradients and quadrupole couplings", "method": {"name": "r²SCAN", "program": "dft", "known_error": "In our tests on 74 crystals, 83 quadrupole couplings of various elements lay typically 10% from the measured ones, and within 25% four times in five, though small ones can be far off."}, "notes": ["The gradients are for atoms at rest. Vzz is the tensor's principal value of largest size. A coupling is the size of eQVzz/h, for the isotope's tabulated quadrupole moment Q (Stone, IAEA, INDC(NDS)-0833, 2021). A site's number counts its element's sites in the structure's order.", "The remaining notes are on the crystal's structure and ground state.", "The gap in r²SCAN is typically 20 to 30% too narrow, by our tests."], "caution": "Some of these results are doubtful; see the notes after them.", "values": {"sites": {"Sr": {"Vzz_1e21_V_per_m2": 5.71, "asymmetry": 0.85, "isotope": "87Sr", "quadrupole_coupling_size_MHz": 42.1, "highest_NQR_line_MHz": 6.59}, "Mg1": {"Vzz_1e21_V_per_m2": 2.53, "asymmetry": 0.2, "isotope": "25Mg", "quadrupole_coupling_size_MHz": 12.2, "highest_NQR_line_MHz": 3.62}, "Mg2": {"Vzz_1e21_V_per_m2": 2.89, "asymmetry": 0.91, "isotope": "25Mg", "quadrupole_coupling_size_MHz": 13.9, "highest_NQR_line_MHz": 3.73}, "Mg3": {"Vzz_1e21_V_per_m2": 0.69, "asymmetry": 1.0, "isotope": "25Mg", "quadrupole_coupling_size_MHz": 3.32, "highest_NQR_line_MHz": 0.878}, "Ti": {"Vzz_1e21_V_per_m2": 4.26, "asymmetry": 0.53, "isotope": "49Ti", "quadrupole_coupling_size_MHz": 25.5, "highest_NQR_line_MHz": 5.29}, "N1": {"Vzz_1e21_V_per_m2": 1.2, "asymmetry": 0.66, "Vzz_axis": "at 69° to its shortest bond (to Ti)", "isotope": "14N", "quadrupole_coupling_size_MHz": 0.593, "highest_NQR_line_MHz": 0.543}, "N2": {"Vzz_1e21_V_per_m2": 1.82, "asymmetry": 0.97, "isotope": "14N", "quadrupole_coupling_size_MHz": 0.901, "highest_NQR_line_MHz": 0.894}, "N3": {"Vzz_1e21_V_per_m2": 1.22, "asymmetry": 0.39, "Vzz_axis": "at 57° to its shortest bond (to Mg)", "isotope": "14N", "quadrupole_coupling_size_MHz": 0.601, "highest_NQR_line_MHz": 0.51}, "N4": {"Vzz_1e21_V_per_m2": -1.26, "asymmetry": 0.55, "Vzz_axis": "towards a neighbouring Mg", "isotope": "14N", "quadrupole_coupling_size_MHz": 0.621, "highest_NQR_line_MHz": 0.551}}}, "structure": {"cell": {"a": 11.71, "b": 3.438, "c": 8.337, "beta": 134.07}, "sites": [["Sr", "2a", 0, 0, 0], ["Mg", "2a", 0.1741, 0, 0.8271], ["Mg", "2a", 0.366, 0, 0.5538], ["Mg", "2a", 0.8147, 0, 0.1869], ["Ti", "2a", 0.6309, 0, 0.4469], ["N", "2a", 0.2095, 0, 0.6151], ["N", "2a", 0.4136, 0, 0.1782], ["N", "2a", 0.5907, 0, 0.8559], ["N", "2a", 0.7439, 0, 0.3594]], "relaxed_in": "r²SCAN", "starting_structure": "a calculated one, made by putting other elements into a structure from the Materials Project or the Crystallography Open Database and relaxing it with the learned potential PET-OMat"}, "ground_state": {"method": "r²SCAN", "program": "dft", "energy_above_hull_meV_per_atom": 35, "magnetic_order": "none"}, "notes_on_the_results": {"notes": ["By Löwdin's projections, N2's p orbital along the axis of Vzz holds 1.53 electrons, and the two across it 1.55 each on average; N3's p orbital along the axis of Vzz holds 1.60 electrons, and the two across it 1.64 each on average; N4's p orbital along the axis of Vzz holds 1.54 electrons, and the two across it 1.55 each on average. These counts move charge from anions to cations, so they compare only between sites with like neighbours, and to about 0.03 electron. In our tests an imbalance of under 0.2 electron followed the gradient poorly.", "Where the asymmetry is near 1, Vzz's sign and axis say little.", "The remaining notes are on the crystal's structure and ground state.", "The crystal lies 35 meV per atom above another structure of this formula, one built by analogy with a form of SrMg₃SiN₄, in space group I4_1/a."]}, "run_times": {"this_property": ["r²SCAN single point with electric field gradients (9 atoms, 375 k-points): 24 s on 4 vCPUs (AMD EPYC).", "r²SCAN single point (9 atoms, 375 k-points): 30 s on 4 vCPUs (AMD EPYC).", "Together these used 3.6 vCPU-minutes."]}}